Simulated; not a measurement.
{"material": "amorphous SiO₂/largely crystalline HfO₂ with an oxide layer of 75% Ho and 25% Nb", "family": "dipole layers between amorphous silica and largely crystalline hafnia", "design": {"dopant": "Nb", "codopant": "Ho", "share": 75}, "added_cations_1e14_per_cm2": {"Ho": 5.44, "Nb": 1.81}, "method": "Learned potentials made this structure. NEP89 quenched the two films, and PET-MAD relaxed them, and then, with every mass set to 25 u, melted the middle of the stack at 5000 K, held it at 3200 K for 4.5 ps, cooled it to 1400 K in 9 ps and then to 100 K, and relaxed it. r²SCAN in our DFT code at 500 eV (PAW, Γ point, dipole correction) then relaxed it for up to 12 steps, towards 0.12 eV/Å. Atoms tagged 0 stayed where the potentials put them, and those tagged 2 moved as one body. The undoped stacks' and crystalline oxides' values were calculated beforehand in our DFT code, with the same PAW files. A threshold shift is the vacuum step of a blank, which is the same stack with a layer of HfO₂, less this stack's. The learned potential is poor for open 4f shells, so it melted Y in place of Ho, and only the DFT relaxation tells the two apart. There Ho is trivalent, with its 4f electrons held in the core, so their levels are left out of the gap.", "check_against_measurements": "This method missed its check: for six elements, differences between mean shifts were 0.32 V off, where 0.25 was allowed and predicting no change gives 0.44. That supports a large change's direction, and not its size. The other quantities are unchecked. No measured shift was compared for Ho. No measured shift was compared for Nb.", "limits": "There is no silicon channel, gate metal or fixed charge, and the layer was put at the interface by hand. The potentials have no explicit long-range electrostatics. PET-MAD's energies favour large dipoles more than r²SCAN's do, so it probably exaggerates differences between layers. The slab's free faces can set its gap. The melt's height is fixed by an assumed volume for each oxide, which the added thickness mostly repeats.", "note": "This is one small glass. Its step scatters from glass to glass by 0.6 to 1.2 V, depending on the layer, so only the mean of many is a prediction. A state's shares are as our DFT code divides it among the atoms, and another division would give other shares.", "caution": "Some of these results are doubtful; see the notes after them.", "zero_of_the_shifts": "The blank only adds HfO₂ to HfO₂, which should shift nothing, yet its vacuum step lies 0.26 ± 0.05 V from that of the stack with no layer, for an unknown cause. So the zero of these shifts is unsure by about that much, and those from the blank were mostly more negative than the measured ones.", "threshold_shift_of_all_cells_V": {"mean": -0.393, "standard_error": 0.077, "cells": 127, "mean_from_the_stack_with_no_layer": -0.137}, "r2SCAN": {"vacuum_step_hafnia_less_silica_eV": -0.924, "slab_gap_eV": 2.831, "highest_filled_state_shares": {"O": 0.95, "Si": 0.0, "Hf": 0.05, "Ho": 0.0, "Nb": 0.0}, "lowest_empty_state_shares": {"O": 0.28, "Si": 0.0, "Hf": 0.04, "Ho": 0.01, "Nb": 0.66}, "threshold_shift_V": -0.626, "largest_force_left_eV_per_angstrom": 0.091, "dopants": {"Ho": {"effective_coordination_number": 5.47, "oxygen_bond_angstrom": 2.274, "share_of_its_oxygens_on_Si": 0.48, "share_of_its_oxygens_on_Hf": 0.55}, "Nb": {"effective_coordination_number": 4.53, "oxygen_bond_angstrom": 1.914, "share_of_its_oxygens_on_Si": 0.12, "share_of_its_oxygens_on_Hf": 0.38}}, "Si_O_Si_bridges": 38, "oxygens_on_one_Si": 19, "O_O_bonds": 0}, "structure_from_the_learned_potentials": {"cell_angstrom": [10.5, 10.5, 30.0], "elements": "O O Si O O O O O O O Si O O O Si Si O O Si Si O O Si Si O O Si O Si Si O Si Si Si Si Si O Si Si O Si O Si O O O O O Si O O O O O O Si O O O O O O O Si O O Si O O O O O Hf O O Hf O O O O O Hf Hf Hf O Hf O O O O Hf O O O Hf O O Hf Hf O O O O O O O Hf O O O Hf Hf Hf O O O O O O O O Hf O O O Hf Hf Hf O Hf O Hf O O Hf O O O O Hf Hf Hf O O O Ho O Ho Ho O O Ho Nb O O Ho O O O O O Ho O O Nb O", "tags": "0101110100101101000010010111110001110000000001010000111101111101111110002112122122111122222122111122112112122111211221212211211212222112112212211111111111111111111111", "positions_angstrom": [[8.918, 8.432, 8.674], [0.453, 7.726, 16.784], [9.775, 1.052, 7.44], [8.098, 10.336, 10.559], [9.321, 8.184, 11.224], [3.092, 1.152, 11.949], [4.837, 8.443, 8.272], [5.624, 6.086, 17.158], [6.283, 1.078, 8.888], [0.777, 1.049, 6.853], [3.837, 8.785, 14.457], [5.702, 6.305, 5.843], [0.69, 9.841, 14.075], [5.104, 6.45, 10.277], [7.134, 6.383, 6.716], [2.574, 1.804, 18.422], [3.78, 4.45, 5.588], [2.109, 9.531, 5.728], [1.842, 8.138, 6.569], [5.511, 2.351, 8.242], [5.622, 0.44, 11.398], [2.535, 3.349, 7.542], [4.111, 5.93, 6.239], [8.773, 3.33, 10.681], [6.579, 3.515, 8.019], [8.716, 4.071, 12.145], [0.478, 1.43, 10.212], [2.17, 4.348, 9.992], [2.8, 5.972, 14.926], [8.262, 8.766, 10.085], [4.159, 5.885, 7.863], [8.142, 3.76, 7.741], [2.794, 3.078, 9.111], [9.28, 6.548, 11.706], [0.874, 5.28, 9.7], [7.202, 6.0, 17.569], [8.94, 2.442, 7.141], [2.239, 0.499, 6.426], [9.228, 8.556, 7.083], [8.087, 7.658, 6.314], [5.133, 6.892, 8.706], [8.111, 5.044, 6.716], [3.501, 2.99, 6.278], [4.367, 2.756, 9.311], [4.866, 2.257, 6.768], [0.504, 0.444, 11.467], [2.849, 6.98, 5.92], [7.834, 6.122, 11.067], [3.508, 9.333, 8.601], [3.264, 0.193, 7.707], [6.653, 6.576, 8.258], [2.259, 8.384, 8.138], [6.766, 8.298, 10.442], [9.366, 6.659, 13.297], [10.324, 2.844, 10.729], [4.05, 10.444, 11.617], [0.204, 7.961, 6.626], [0.496, 5.731, 8.302], [7.557, 2.258, 10.871], [5.988, 6.955, 12.741], [3.07, 7.374, 14.15], [3.626, 0.544, 18.499], [8.663, 4.085, 9.252], [6.817, 0.881, 10.419], [3.61, 9.674, 10.209], [7.992, 9.586, 14.303], [6.376, 6.895, 11.213], [1.9, 1.807, 9.564], [1.444, 5.291, 14.487], [9.102, 10.183, 6.831], [2.8, 1.732, 5.495], [9.939, 0.973, 9.06], [10.341, 8.074, 24.078], [4.953, 0.479, 20.932], [7.224, 1.626, 14.25], [6.841, 2.826, 24.081], [2.645, 8.419, 18.872], [1.594, 4.12, 24.452], [3.341, 1.351, 22.691], [7.973, 6.149, 16.115], [10.339, 9.326, 22.495], [3.341, 2.825, 24.078], [4.086, 4.648, 17.237], [9.441, 8.239, 18.127], [2.981, 9.614, 15.645], [6.54, 2.244, 17.84], [8.591, 1.681, 24.505], [3.341, 6.602, 22.693], [6.842, 6.601, 22.692], [8.59, 9.37, 24.453], [8.591, 5.489, 22.98], [6.916, 2.134, 19.827], [10.342, 6.604, 22.689], [1.59, 1.679, 24.503], [0.901, 10.064, 15.993], [8.276, 2.046, 16.854], [6.818, 0.097, 18.105], [10.419, 0.839, 20.127], [3.341, 8.075, 24.08], [5.091, 1.679, 24.504], [9.411, 9.832, 16.601], [1.574, 5.15, 20.808], [10.34, 1.352, 22.692], [1.085, 1.102, 18.186], [2.814, 2.963, 17.301], [5.092, 6.929, 24.505], [3.439, 9.687, 20.266], [6.84, 9.325, 22.496], [10.34, 4.076, 22.498], [3.196, 5.503, 18.863], [6.688, 10.45, 20.159], [7.733, 0.237, 15.803], [6.842, 8.074, 24.08], [1.674, 0.135, 20.827], [8.558, 0.343, 20.882], [5.087, 4.12, 24.453], [8.588, 4.121, 24.455], [9.962, 9.708, 19.183], [6.841, 1.352, 22.693], [2.524, 2.537, 19.866], [8.593, 6.929, 24.505], [5.091, 0.239, 22.98], [7.682, 7.32, 18.396], [10.021, 2.786, 19.512], [3.341, 4.075, 22.495], [1.696, 6.764, 18.276], [6.769, 4.119, 20.327], [1.59, 0.239, 22.977], [5.012, 3.598, 18.912], [5.091, 5.489, 22.98], [5.09, 9.369, 24.453], [8.59, 0.24, 22.98], [6.841, 4.074, 22.497], [5.247, 9.013, 19.464], [3.399, 4.22, 20.388], [1.589, 9.37, 24.451], [9.48, 3.921, 15.116], [8.492, 5.126, 20.786], [3.341, 9.324, 22.495], [10.341, 2.825, 24.081], [10.291, 4.765, 19.945], [1.59, 5.49, 22.98], [1.59, 6.929, 24.505], [5.598, 3.439, 16.452], [6.615, 4.009, 14.021], [10.425, 2.836, 17.113], [4.171, 5.072, 14.993], [10.087, 6.096, 15.211], [1.561, 1.405, 13.378], [9.64, 1.708, 13.385], [0.922, 1.468, 15.593], [6.1, 6.287, 14.723], [5.5, 2.542, 14.778], [0.373, 4.844, 17.932], [3.853, 2.223, 14.23], [4.771, 9.506, 17.332], [5.193, 8.417, 15.318], [7.459, 4.57, 18.365], [0.072, 5.787, 11.018], [5.727, 0.94, 16.145], [4.047, 9.509, 13.01], [9.424, 9.946, 12.778], [10.442, 6.912, 19.31], [5.168, 5.17, 20.904], [8.49, 3.126, 13.781], [2.727, 6.222, 16.564]]}, "structure_after_r2SCAN": {"cell_angstrom": [10.5, 10.5, 30.0], "elements": "O O Si O O O O O O O Si O O O Si Si O O Si Si O O Si Si O O Si O Si Si O Si Si Si Si Si O Si Si O Si O Si O O O O O Si O O O O O O Si O O O O O O O Si O O Si O O O O O Hf O O Hf O O O O O Hf Hf Hf O Hf O O O O Hf O O O Hf O O Hf Hf O O O O O O O Hf O O O Hf Hf Hf O O O O O O O O Hf O O O Hf Hf Hf O Hf O Hf O O Hf O O O O Hf Hf Hf O O O Ho O Ho Ho O O Ho Nb O O Ho O O O O O Ho O O Nb O", "tags": "0101110100101101000010010111110001110000000001010000111101111101111110002112122122111122222122111122112112122111211221212211211212222112112212211111111111111111111111", "positions_angstrom": [[8.918, 8.432, 8.674], [0.504, 7.866, 16.57], [9.775, 1.052, 7.44], [8.112, 10.353, 10.542], [9.33, 8.208, 11.206], [3.106, 1.209, 11.842], [4.837, 8.443, 8.272], [5.686, 6.165, 16.954], [6.283, 1.078, 8.888], [0.777, 1.049, 6.853], [3.866, 8.822, 14.354], [5.702, 6.305, 5.843], [0.754, 9.923, 13.975], [5.114, 6.444, 10.266], [7.134, 6.383, 6.716], [2.613, 1.931, 18.188], [3.78, 4.45, 5.588], [2.109, 9.531, 5.728], [1.842, 8.138, 6.569], [5.511, 2.351, 8.242], [5.635, 0.483, 11.375], [2.535, 3.349, 7.542], [4.111, 5.93, 6.239], [8.801, 3.336, 10.668], [6.579, 3.515, 8.019], [8.769, 4.112, 12.102], [0.493, 1.444, 10.184], [2.19, 4.352, 9.992], [2.829, 6.007, 14.674], [8.269, 8.787, 10.076], [4.159, 5.885, 7.863], [8.142, 3.76, 7.741], [2.794, 3.078, 9.111], [9.298, 6.569, 11.682], [0.887, 5.272, 9.671], [7.263, 6.117, 17.378], [8.94, 2.442, 7.141], [2.239, 0.499, 6.426], [9.228, 8.556, 7.083], [8.087, 7.658, 6.314], [5.133, 6.892, 8.706], [8.111, 5.044, 6.716], [3.501, 2.99, 6.278], [4.367, 2.756, 9.311], [4.866, 2.257, 6.768], [0.529, 0.472, 11.439], [2.849, 6.98, 5.92], [7.844, 6.152, 11.049], [3.508, 9.333, 8.601], [3.264, 0.193, 7.707], [6.653, 6.576, 8.258], [2.259, 8.384, 8.138], [6.769, 8.322, 10.394], [9.409, 6.676, 13.266], [10.357, 2.863, 10.702], [4.063, 10.494, 11.563], [0.204, 7.961, 6.626], [0.511, 5.65, 8.252], [7.583, 2.271, 10.868], [5.987, 7.053, 12.687], [3.088, 7.442, 13.971], [3.671, 0.678, 18.265], [8.663, 4.085, 9.252], [6.839, 0.898, 10.412], [3.616, 9.672, 10.193], [7.984, 9.627, 14.157], [6.387, 6.93, 11.176], [1.901, 1.803, 9.518], [1.496, 5.312, 14.191], [9.102, 10.183, 6.831], [2.8, 1.732, 5.495], [9.939, 0.973, 9.06], [10.379, 8.272, 23.801], [4.981, 0.644, 20.659], [7.172, 1.672, 14.064], [6.878, 3.024, 23.804], [2.754, 8.569, 18.564], [1.631, 4.318, 24.176], [3.378, 1.549, 22.414], [8.055, 6.246, 15.941], [10.377, 9.524, 22.218], [3.378, 3.023, 23.802], [4.118, 4.75, 16.998], [9.476, 8.355, 17.902], [3.015, 9.653, 15.538], [6.54, 2.326, 17.62], [8.629, 1.879, 24.228], [3.378, 6.8, 22.416], [6.88, 6.799, 22.416], [8.627, 9.568, 24.176], [8.629, 5.687, 22.703], [6.945, 2.248, 19.586], [10.379, 6.802, 22.412], [1.627, 1.877, 24.226], [0.954, 10.166, 15.892], [8.278, 2.14, 16.601], [6.861, 0.166, 17.87], [10.467, 0.958, 19.876], [3.379, 8.273, 23.803], [5.128, 1.877, 24.227], [9.439, 9.957, 16.414], [1.61, 5.317, 20.515], [10.378, 1.55, 22.415], [1.13, 1.208, 17.962], [2.855, 3.081, 17.063], [5.129, 7.127, 24.228], [3.487, 9.836, 20.033], [6.878, 9.523, 22.219], [10.378, 4.274, 22.221], [3.262, 5.657, 18.608], [6.731, 10.57, 19.937], [7.713, 0.292, 15.635], [6.88, 8.272, 23.803], [1.729, 0.295, 20.569], [8.607, 0.484, 20.608], [5.124, 4.318, 24.176], [8.625, 4.319, 24.178], [10.076, 9.792, 18.956], [6.879, 1.55, 22.416], [2.558, 2.691, 19.618], [8.631, 7.127, 24.228], [5.128, 0.437, 22.703], [7.71, 7.45, 18.199], [10.055, 2.911, 19.248], [3.378, 4.273, 22.218], [1.762, 6.912, 18.041], [6.805, 4.254, 20.078], [1.627, 0.438, 22.7], [5.047, 3.71, 18.688], [5.128, 5.688, 22.703], [5.128, 9.567, 24.176], [8.627, 0.438, 22.703], [6.878, 4.272, 22.22], [5.292, 9.133, 19.28], [3.442, 4.377, 20.125], [1.626, 9.568, 24.174], [9.555, 3.974, 15.001], [8.534, 5.283, 20.526], [3.379, 9.522, 22.218], [10.379, 3.023, 23.804], [10.316, 4.9, 19.672], [1.628, 5.688, 22.703], [1.627, 7.127, 24.228], [5.635, 3.541, 16.242], [6.667, 4.085, 13.889], [10.425, 2.919, 16.908], [4.226, 5.147, 14.788], [10.216, 6.086, 15.148], [1.581, 1.474, 13.28], [9.603, 1.697, 13.338], [0.975, 1.566, 15.434], [6.177, 6.316, 14.609], [5.478, 2.617, 14.59], [0.356, 4.97, 17.619], [3.822, 2.294, 14.083], [4.776, 9.577, 17.164], [5.218, 8.45, 15.213], [7.528, 4.687, 18.151], [0.09, 5.838, 10.962], [5.699, 1.047, 15.967], [4.069, 9.585, 12.943], [9.5, 9.952, 12.726], [10.501, 7.021, 19.058], [5.213, 5.337, 20.629], [8.498, 3.158, 13.724], [2.688, 6.247, 16.31]]}, "notes_on_the_results": {"known_limit": "Where our DFT code holds a lanthanide's 4f shell in the core, it uses pslibrary's PAW files with an added f projector. That projector was set by agreement with VASP, so a repeat in VASP isn't wholly independent. "}, "run_times": ["melt and quench of 2 cells with the learned potential PET-MAD, 64 runs (166 atoms): 2,017 to 4,886 s each on 4 vCPUs (AMD EPYC, Intel Xeon).", "r²SCAN relaxation in our DFT code, 128 runs (166 atoms): 128 to 1,450 s each on 16 vCPUs (AMD EPYC, Intel Xeon).", "HSE06 single point in our DFT code, 4 runs (166 atoms): 413 to 630 s each on 16 vCPUs (AMD EPYC)."]}